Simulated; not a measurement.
{"formula": "NiPt3Si4", "space_group": "P2_1/m", "property": "barrier to an atom's migration", "of": {"atom": "Si", "mechanism": "interstitial", "path": "the easiest"}, "method": {"name": "a search for hops in the learned potential PET-MAD, which gave no path to be calculated in r²SCAN", "program": "UPET 0.3.1 and ASE 3.30", "known_error": "For self-interstitials in our tests, plain r²SCAN was within 0.06 eV of the measured barrier in four pure metals, and 0.8 eV above it in platinum."}, "notes": ["The search ran in the learned potential PET-MAD, in a supercell of 64 atoms that repeats every 9.0 Å, with the crystal's lattice held. The interstitial and its saddles were then relaxed again in a cell of 256 atoms (16.1 Å), whose energies are given.", "Within one search, any second potential only recalculates the energies, with no atom moved, and its figures aren't given here.", "The values leave out spin–orbit coupling."], "values": {"barrier_eV": null}, "structure": {"cell": {"a": 5.475, "b": 3.542, "c": 11.809, "beta": 90.08}, "sites": [["Ni", "2e", 0.002, 0.25, 0.3491], ["Pt", "2e", 0.5013, 0.25, 0.9006], ["Pt", "2e", 0.503, 0.25, 0.4035], ["Pt", "2e", 0.9995, 0.25, 0.841], ["Si", "2e", 0.306, 0.25, 0.7001], ["Si", "2e", 0.3152, 0.25, 0.217], ["Si", "2e", 0.82, 0.25, 0.0419], ["Si", "2e", 0.8422, 0.25, 0.5395]], "relaxed_in": "r²SCAN", "starting_structure": "an ordered model of a disordered alloy, made by putting other elements into a structure from the Materials Project or the Crystallography Open Database and relaxing it with the learned potential PET-OMat"}, "ground_state": {"method": "r²SCAN", "program": "dft", "energy_above_hull_meV_per_atom": 5, "magnetic_order": "none"}, "notes_on_the_results": {"notes": ["No barrier is given, since in the learned potential PET-MAD the extra Si takes a site of Ni and pushes that atom out, which would then move on in its place.", "The interstitial can rest in several forms. The lowest turned up only along one of the paths, and is at (0.03, 0.25, 0.38), with 1 Ni at 2.26 Å and 4 Si at 2.33 to 2.47 Å (1 atom of Ni has moved 1.9 Å). Form A, which is 0.18 eV higher, is at (0.00, 0.25, 0.37), with 1 Ni at 2.31 Å and 5 Si at 2.34 to 2.68 Å (1 atom of Ni has moved 2.2 Å). Form B, which is 0.86 eV higher, is at (0.19, 0.25, 0.53), with 4 Si at 2.28 to 2.37 Å, 3 Ni at 2.35 to 2.50 Å and 3 Pt at 2.44 to 2.57 Å.", "Energies are counted from the interstitial's lowest form. The interstitial's lowest hops are one from form A to form B, in which 2 atoms move together, by 2.21 and 1.89 Å, with its saddle at 0.96 eV (1.52 in the smaller cell); one from form A to form B, in which 2 atoms move together, by 4.02 and 2.21 Å, at 1.02 eV (1.52 in the smaller cell); one from form B to form B, in which 2 atoms move together, by 1.97 and 1.97 Å, at 1.15 eV (1.48 in the smaller cell); one from form A to form B, in which 2 atoms move together, by 2.17 and 1.97 Å, at 1.22 eV (1.61 in the smaller cell); one from form A to form A, in which 2 atoms move together, by 2.21 and 2.17 Å, at 1.24 eV (1.63 in the smaller cell). Of 40 candidate hops, 14 were followed to a saddle.", "As the potential relaxes them, without DFT, the hops that it followed to a saddle cross the crystal along b at 0.96 eV, which fails a check and may be far off. That figure doesn't count as a value. Halfway along, and roughly relaxed by the potential in the smaller cell, one hop whose saddle wasn't reached lies at 1.07 eV. The search broke down there, so that is no result. Its band had its highest image at 29.29 eV when given up, which is no result either. Every barrier, place, length and energy here, but the perfect crystal's, comes from structures that the learned potential relaxed and DFT didn't."]}, "run_times": {"this_property": ["The learned potential PET-MAD, relaxations and nudged elastic bands for an interstitial's hops (65 atoms, at least 14 paths, minima and saddles relaxed again with 257 atoms): 2.2 h on 16 vCPUs (AMD EPYC)."]}}